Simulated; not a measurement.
{"formula": "Hg2TcF6", "space_group": "P-1", "property": "band gap", "method": {"name": "HSE06, without phonons or spin–orbit coupling", "program": "dft", "known_error": "In our one test on a magnet of a 4d or 5d metal HSE06's gap was about 2 eV wider than the measured one, and in 44 magnetic insulators of 3d metals it missed by 0.7 eV on average."}, "notes": ["Whether the gap is direct is judged in the zone of the magnetic cell, which is 4 times as large as the crystal's primitive cell and folds its bands.", "Excitations within a partly filled d shell can absorb light far below this gap.", "Spin–orbit coupling, which is left out, may change this gap.", "The remaining notes are on the crystal's structure and ground state.", "r²SCAN can choose the wrong magnetic order, or give one to a crystal that really has none."], "caution": "The crystal's structure or ground state is in some doubt; see the notes after the results.", "values": {"band_gap_eV": 2.9, "gap_type": "indirect", "least_direct_gap_eV": 3.17, "band_gap_with_spin_orbit_eV": null}, "structure": {"cell": {"a": 4.99, "b": 5.192, "c": 5.89, "alpha": 101.87, "beta": 100.11, "gamma": 95.6}, "sites": [["Hg", "2i", 0.422, 0.383, 0.6503], ["Tc", "1a", 0, 0, 0], ["F", "2i", 0.0738, 0.668, 0.8231], ["F", "2i", 0.2038, 0.9402, 0.2921], ["F", "2i", 0.3295, 0.1945, 0.9391]], "relaxed_in": "r²SCAN", "starting_structure": "a calculated one from the Alexandria database"}, "ground_state": {"method": "r²SCAN", "program": "dft", "energy_above_hull_meV_per_atom": 0, "band_gap_eV": 1.64, "band_gap_with_spin_orbit_eV": 1.62, "magnetic_order": "antiferromagnetic", "kind_of_order_is_decided_in_this_method": false}, "notes_on_the_results": {"notes": ["HSE06 with spin–orbit coupling isn't set up here for magnets. The change that the coupling makes in r²SCAN would leave a gap of 2.88 eV, but what it does to this partly filled shell there needn't hold in HSE06.", "The remaining notes are on the crystal's structure and ground state.", "The crystal's relaxation began in space group C2/m with 9 atoms in the primitive cell, and didn't keep that symmetry.", "The pattern of the opposed spins is in doubt, since the order that was lowest in rougher runs seems to lack a change of structure by which the ground state gained."]}, "run_times": {"this_property": ["HSE06 single point with band energies (36 atoms, 18 k-points, bands at 7 k-points, spin-polarised): 2.2 min on 32 vCPUs (Intel Xeon)."]}}